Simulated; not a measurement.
{"property": "capture of carriers at a defect's level", "host": "β-Ga₂O₃", "formula": "Ga2O3", "space_group": "C2/m", "defect": "Ge on a site of Ga next to N on a site of O", "symbol": "Ge_Ga–N_O", "level": "(+2/+1)", "lies_on": "site 1 of Ga's 2 kinds (4 O at a mean 1.84 Å in the crystal) and site 3 of O's 3 kinds (3 Ga at a mean 1.87 Å in the crystal)", "series": ["Capture at the levels of Ge_Ga–N_O in β-Ga₂O₃", "Capture at the (+2/+1) level of Ge_Ga in β-Ga₂O₃, alone and with a neighbouring defect", "Capture at the (+2/+1) level of N_O in β-Ga₂O₃, alone and with a neighbouring defect"], "method": "Every value is calculated by DFT, and not measured, in our plane-wave PAW DFT code. Each is under its method's name: the screened hybrid HSE06; DD-r²SCAN, which is r²SCAN with a share of 1/ε∞ = 0.265 of unscreened exact exchange; the middle-range hybrid HISS; or plain r²SCAN, whose gap is too narrow. The cell has 170 sites, on r²SCAN's lattice, with one mean-value k-point and smooth cutoffs centred on 510 eV (HSE06 and HISS) and 540 eV (DD-r²SCAN and r²SCAN). Each charge's start came from a search of many sites, shapes and spins in r²SCAN and HSE06, on an earlier build. HSE06 relaxed those starts. To find two states that a downhill path joins, one charge's structure is then given the other charge and relaxed. Each method relaxed both states at those spins, and followed each along the line through the minima, with closed shells kept unpolarised. Lower electronic states were searched for at both minima's structures, and not at the other points. The points take a looser SCF tolerance than the default, which moved a test's energy by under 0.2 meV. Where the carrier leaves its orbital on the defect, the difference of the two curves is extended as a straight line. Levels have Kumagai and Oba's correction (Phys. Rev. B 89, 195205), and count from that method's own band edges. The ions beyond the cell are added, as a second vibration that a point charge displaces, to the relaxation energies, Huang–Rhys factors, light, barriers and cross-sections. Cross-sections follow Alkauskas, Yan and Van de Walle (Phys. Rev. B 90, 075202), on each method's anharmonic curves. All take HSE06's electron–phonon coupling with the bands within 26 meV of the edge, uncorrected for the cell's charge, and a point charge's Sommerfeld factor at HSE06's harmonic mean mass. That analysis is by our own code. There is no spin–orbit coupling, dispersion term, vibrational entropy or narrowing of the gap by vibrations.", "lab_check": {"result": "This kind missed most of the marks that were set before it was compared with measurements. Only its levels passed. The figures are HSE06's, mostly for Si, Ge and GaN, and no gate oxide or silicon nitride was checked.", "levels": "Passed in HSE06 and DD-r²SCAN, and missed in the other two. 55 of 57 were found, and missed by 0.13 eV on average (10% of the gap), and by up to 0.67. DD-r²SCAN's missed by 0.13, HISS's by 0.18 and r²SCAN's by 0.28. Differences within a host missed by 0.14 eV, which is 90% of their mean size, though those over 0.2 eV had the right sign in 93% of pairs. The only three in oxides (Ga₂O₃ and ZnO) were all about 0.4 eV too shallow (34 to 71% of their depth). HSE06's gaps of GaN and AlN are 8% too narrow, and the other hybrids' 5 to 16% too wide. Oxides' gaps may be further off.", "relaxation_energies": "Missed. 20 were too large by 0.17 eV on average (53% of the measured mean), as an offset and not a factor, and the other hybrids' were larger still. In GaN about 0.07 eV of that comes from how the measured ones are defined. Changes within a host were good to 28%, and those over 0.1 eV had the right sign in 96% of pairs. Ten phonon energies were 37% too low, largely as they leave out the ions beyond the cell.", "light": "Missed. All 16 energies were too low, by 0.45 eV on average (17%; DD-r²SCAN's missed by 12% and HISS's by 11%) and by up to 1.3 in ZnO, though changes over 0.2 eV within a host all had the right sign. Ten widths in GaN were within 11% on average, but their order was unreliable.", "cross_sections": "Missed badly. 30 of 44 got a value. The 16 that release under three times their relaxation energy were off by a median factor of 10, and by up to 10⁵. The other 14 were off by a median factor of about 6,000, and by up to 10¹⁰ or more, nearly all too low, as were all 7 at attractive centres.", "barriers": "Missed. The cross-sections' own had a value for only 11, which missed by 0.02 eV on average, or as much as their size. Of the 16 classical barriers on the curves, 8 were under 0.1 eV, and the rest were 0.12 to 2.3 eV. So a high barrier or a small cross-section here doesn't show that the real capture is slow."}, "known_error": "A random sample, of 69 levels of 25 defects, was repeated in HSE06 in a cell about twice as large, at one k-point. In gaps over 2 eV the levels moved by 0.3% of the gap on average, the relaxation energies by 1.5% of their mean and the barriers by 5% of theirs. In narrower gaps those were 1.3%, 7% and 27%, the last mostly in a few cases. Cross-sections typically moved under twofold, but at worst by over 10⁵ (in Ge). By the later, fuller set of those repeats, about one in nine distances between the minima, and one in seven Huang–Rhys factors, moved by 10% or more. Searching 26 crossings in all coordinates changed their barriers by about 20% of their mean, and lowered 5 by over 0.1 eV. In a small cell, VASP's HSE06 repeated 172 sums of the two relaxation energies to 0.3% of their mean in the wider gaps, and to 0.5% in the narrower. In one more it ended in another electronic state, and was 55% higher. A barrier that rests on an extended curve is rough. Searching 61 defects again, with three times the random moves, found a lower state at 7 of their 183 stable charges (4%).", "definitions": "Q is the mass-weighted distance along the straight line from the higher charge's minimum (x = 0) to the lower's (x = 1). A charge's relaxation energy is its energy at the other's structure above its own minimum. Its phonon energy is from the cell's curvature along Q about that minimum, and its Huang–Rhys factor counts the phonons in its relaxation. A barrier on the curves is the least classical energy at which the two states meet, with the carrier at its band's edge. Tunnelling or a crossing off the line can make a real activation energy far lower, and a repulsive centre's field adds to it. Marcus's is (released − λ)²/4λ, for the mean relaxation energy λ, where the two are within twofold. A capture is inverted if it releases more than the final charge's relaxation energy. Light's energies are vertical ones, between the level and that band's edge. They're given where they lie in the gap and both charges keep the carrier on the defect, and don't show that it glows. A width is at half height, for a Gaussian. It takes one vibration along the line for all those in the cell, and so is narrower than they would give wherever soft and stiff ones both take part. A cross-section is for direct capture by many phonons alone, into one final structure, and is the coefficient over √(3kT/m), with the density-of-states mass. It leaves out capture through excited or hydrogen-like states, other vibrations, Auger capture and light, so a real one can be far larger. The carrier is taken to be in its band, though many oxides trap holes by themselves. A host's atom between the sites, with an empty site beside it, has sometimes just swung aside by about 1 Å, with its bonds whole. A small v is a vacancy.", "notes_with_values_in_HSE06_unless_they_name_another_method": ["In this host HSE06 traps a hole with no defect, about 0.24 eV from its band's edge. So a defect binds one only by as much as its level is deeper than that.", "Some of these results are doubtful; see the notes after them."], "band_gap_eV": {"HSE06": 4.21, "DD-r²SCAN": 5.54, "HISS": 5.39, "r²SCAN": 3.02}, "level_above_valence_band_eV": {"HSE06": 1.07, "DD-r²SCAN": 1.46, "HISS": 1.56, "r²SCAN": -0.01}, "distance_between_the_minima_u½Å": {"HSE06": 4.36, "DD-r²SCAN": 4.4, "HISS": 4.51, "r²SCAN": 4.16}, "longest_move_of_an_atom_Å": {"HSE06": 0.59, "DD-r²SCAN": 0.59, "HISS": 0.61, "r²SCAN": 0.57}, "part_of_each_relaxation_energy_from_ions_beyond_the_cell_eV": 0.3, "states": [{"charge": 2, "net_spin_μB": 0, "structure_in_HSE06": "One Ge lies on a 4-fold site of Ga, with 3 O at 1.75 to 1.77 Å and 1 N at 1.90 Å. One N lies 0.58 Å from a 3-fold site of O, with 1 O at 1.50 Å, 1 Ge at 1.90 Å and 2 Ga at 2.00 to 2.10 Å. Those two atoms are 1.90 Å apart.", "relaxation_energy_eV": {"HSE06": 2.27, "DD-r²SCAN": 2.44, "HISS": 2.8, "r²SCAN": 1.25}, "phonon_energy_meV": {"HSE06": 81, "DD-r²SCAN": 79, "HISS": 86, "r²SCAN": 70}, "Huang_Rhys_factor": {"HSE06": 28.0, "DD-r²SCAN": 31.0, "HISS": 33.0, "r²SCAN": 17.0}}, {"charge": 1, "net_spin_μB": 1, "structure_in_HSE06": "One Ge lies on a 4-fold site of Ga, with 3 O at 1.76 to 1.77 Å and 1 N at 1.83 Å. One N lies on a 3-fold site of O, with 1 Ge at 1.83 Å and 2 Ga at 1.91 to 2.01 Å. Those two atoms are 1.83 Å apart.", "relaxation_is_a_rough_one_from_an_extended_curve_in": "HSE06, DD-r²SCAN, HISS and r²SCAN", "relaxation_energy_eV": {"HSE06": 4.13, "DD-r²SCAN": 4.48, "HISS": 4.83, "r²SCAN": 3.74}, "phonon_energy_meV": {"HSE06": 33, "DD-r²SCAN": 35, "HISS": 35, "r²SCAN": 32}, "Huang_Rhys_factor": {"HSE06": 120.0, "DD-r²SCAN": 120.0, "HISS": 130.0, "r²SCAN": 110.0}}], "electron_capture": {"reaction": "Ge_Ga–N_O(+2) + e⁻ → Ge_Ga–N_O(+1)", "centre": "attractive", "energy_released_eV": {"HSE06": 3.14, "DD-r²SCAN": 4.08, "HISS": 3.84, "r²SCAN": 3.03}, "barrier_rests_on_an_extended_curve_in": "HSE06, DD-r²SCAN, HISS and r²SCAN", "barrier_on_the_curves_eV": {"HSE06": 0.09, "DD-r²SCAN": 0.01, "HISS": 0.08, "r²SCAN": 0.05}, "Marcus's_barrier_eV": {"HSE06": 0.0, "DD-r²SCAN": 0.03, "HISS": 0.0}, "no_cross_section": "No usable electron–phonon coupling was obtained."}, "hole_capture": {"reaction": "Ge_Ga–N_O(+1) + h⁺ → Ge_Ga–N_O(+2)", "centre": "repulsive", "energy_released_eV": {"HSE06": 1.07, "DD-r²SCAN": 1.46, "HISS": 1.56, "r²SCAN": -0.01}, "Marcus's_barrier_eV": {"HSE06": 0.36, "DD-r²SCAN": 0.29, "HISS": 0.33}, "no_cross_section": "No usable electron–phonon coupling was obtained."}, "agreement_between_methods": {"the_level_lies": {"in the gap's lower half": "HSE06, DD-r²SCAN and HISS", "outside the gap": "r²SCAN"}, "the_lower_barrier_on_the_curves_is": {"the electron's": "HSE06, DD-r²SCAN, HISS and r²SCAN"}, "the_electron's_capture_is": {"not inverted": "HSE06, DD-r²SCAN, HISS and r²SCAN"}, "the_hole's_capture_is": {"not inverted": "HSE06, DD-r²SCAN, HISS and r²SCAN"}, "range_of_λ_among_the_hybrids_as_percent_of_its_mean": 18}, "atoms_in_HSE06": {"orbital_that_takes_the_carrier": "By Löwdin's projections at x = 0.4 and one k-point, which can make like atoms differ, it has 55% on N1 (mostly p) and 29% on O1 (mostly p), and 1% on the half of the atoms that is furthest from the defect.", "bonds_and_near_distances_that_change_most_Å_from_+2_to_+1": ["O1–N1 1.500 → 2.654", "Ga5–O1 2.255 → 1.952", "Ga4–O1 2.074 → 1.855", "Ga3–O1 2.052 → 1.853", "Ga2–N1 2.102 → 2.011", "O2–Ga6 2.106 → 2.018"], "columns": "atom | place at x = 0, in Å from the defect's middle | move to x = 1, in Å | moments at x = 0 and 1, in μB | Bader charges likewise", "nearest_atoms": ["Ge1 | -0.45 0.75 -0.38 | -0.01 0.02 -0.11 | 0.00 0.04 | 2.41 2.43", "N1 | 0.45 -0.75 0.38 | 0.08 0.00 -0.56 | 0.00 0.76 | -0.91 -1.17", "O1 | 0.14 -0.75 1.85 | -0.15 -0.03 0.57 | 0.00 0.06 | -0.92 -1.32", "O2 | -0.81 0.68 -2.08 | -0.09 0.07 -0.10 | 0.00 0.01 | -1.31 -1.32", "O3 | 0.49 2.22 -0.17 | 0.00 0.01 -0.05 | 0.00 0.00 | -1.32 -1.33", "O4 | -1.81 0.77 0.76 | 0.06 -0.01 -0.03 | 0.00 0.01 | -1.33 -1.33", "Ga1 | -0.47 -2.33 -0.43 | -0.02 -0.01 -0.07 | 0.00 0.03 | 1.92 1.93", "Ga2 | 2.54 -0.79 0.16 | -0.03 0.01 -0.02 | 0.00 0.02 | 2.02 2.02", "Ga3 | 1.04 0.83 2.80 | -0.08 -0.08 0.04 | 0.00 0.00 | 1.96 1.98", "Ga4 | 1.03 -2.38 2.78 | -0.07 0.07 0.05 | 0.00 0.00 | 1.96 1.98", "Ga5 | -2.09 -0.81 2.18 | 0.14 -0.01 0.07 | 0.00 0.00 | 2.03 2.05", "Ga6 | -0.54 2.28 -3.43 | -0.01 0.01 -0.02 | 0.00 0.00 | 2.06 2.06"]}, "curves_in_HSE06": {"columns": "x | Q in u½Å | the cell's energy in eV above its own minimum, of Ge_Ga–N_O(+2) | of Ge_Ga–N_O(+1). Brackets mark a point that the curve leaves out, as one charge's electrons are changing their state there or before it, and a dash one that wasn't obtained.", "points": ["-0.32 | -1.38 | 2.679 | (5.861)", "-0.25 | -1.11 | 1.454 | (4.638)", "-0.18 | -0.79 | 0.615 | (3.796)", "-0.15 | -0.65 | 0.377 | (3.556)", "0.00 | 0.00 | 0.000 | (3.145)", "0.20 | 0.87 | 0.319 | 2.204", "0.40 | 1.74 | 0.868 | 1.055", "0.60 | 2.61 | 1.358 | 0.418", "0.80 | 3.49 | 1.711 | 0.099", "1.00 | 4.36 | 1.969 | 0.000", "1.24 | 5.39 | (2.268) | 0.131", "1.51 | 6.57 | (2.738) | 0.592", "1.79 | 7.78 | (3.449) | 1.394", "2.08 | 9.07 | (4.479) | 2.607"]}, "host_crystal": {"primitive_cell_Å": ["0.0000 3.0398 0.0000", "-1.3888 0.0000 5.6410", "6.1283 -1.5199 0.0022"], "supercell_matrix": [[-2, -2, -1], [-4, 1, 0], [1, -1, -2]], "nearest_image_Å": 12.6, "means_over_directions_in_r²SCAN": {"optical_permittivity": 3.78, "static_permittivity": 11.0, "mean_longitudinal_optical_phonon_meV": 80}, "masses_of_one_band_and_valley_in_HSE06": {"electron": {"density_of_states": 0.27, "harmonic_mean": 0.27}, "hole": {"density_of_states": 3.7, "harmonic_mean": 3.6}}}, "notes_on_the_results": {"notes_with_values_in_HSE06_unless_they_name_another_method": ["At the other charge's structure Ge_Ga–N_O(+2) has a lower electronic state than the one whose values are given: by 0.50 eV in HSE06 (net spin 2 μB), 0.60 eV in DD-r²SCAN (net spin 0 μB), 0.52 eV in HISS (net spin 2 μB) and 0.49 eV in r²SCAN (net spin 2 μB).", "In the search for starts this pair at +2 lay above its separated parts at every Fermi level, so there it isn't bound, and would last only while they can't move.", "When the lowest Ge_Ga–N_O(+2) was given an electron, it relaxed to a state 0.13 eV above the lowest Ge_Ga–N_O(+1), which lies on site 1 of Ga's 2 kinds (4 O at a mean 1.84 Å in the crystal) and site 3 of O's 3 kinds (3 Ga at a mean 1.87 Å in the crystal).", "In HISS an atom moves by over 0.6 Å, so one straight vibration describes the change only roughly.", "In r²SCAN the level lies outside the gap, so one of the two charges would give up its carrier to a band.", "In r²SCAN the relaxation energy of Ge_Ga–N_O(+2) is from a calculated point that the curves leave out, where the carrier has partly spread. The extended curve passes above it, at 1.82 eV, since the spreading lowers that point and the extension can overshoot."]}, "run_times": ["HSE06 relaxation and search for lower electronic states in our DFT code, 4 runs (170 atoms): 23 to 35 s each on one H100.", "HSE06 in our DFT code: both charges' relaxations, the points of both curves, and the searches for lower electronic states (170 atoms): 229 s on one H100.", "HSE06 relaxation of the perfect supercell, and band edges in the primitive cell, in our DFT code (170 atoms): 19 s on one H200.", "DD-r²SCAN in our DFT code: both charges' relaxations, the points of both curves, and the searches for lower electronic states (170 atoms): 296 s on one H100.", "DD-r²SCAN relaxation of the perfect supercell, and band edges in the primitive cell, in our DFT code (170 atoms): 17 s on one H200.", "HISS in our DFT code: both charges' relaxations, the points of both curves, and the searches for lower electronic states (170 atoms): 320 s on one H100.", "HISS relaxation of the perfect supercell, and band edges in the primitive cell, in our DFT code (170 atoms): 51 s on one H200.", "r²SCAN in our DFT code: both charges' relaxations, the points of both curves, and the searches for lower electronic states (170 atoms): 955 s on 32 vCPUs (Intel Xeon 6975P-C).", "r²SCAN relaxation of the perfect supercell, and band edges in the primitive cell, in our DFT code (170 atoms): 20 s on 32 vCPUs (AMD EPYC)."]}